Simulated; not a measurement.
{"formula": "Rb3TlTe4", "space_group": "Immm", "property": "relaxed structure and formation energy", "method": {"name": "r²SCAN+rVV10", "program": "our DFT code"}, "notes": ["A learned potential took the relaxation's first steps, and DFT finished it. No distortion of lower symmetry was looked for, except any that an order of spins or orbitals brings, so the crystal may be unstable against one.", "The values with spin–orbit coupling rest on a further run, with no atom moved. All the others leave it out. In our tests on six compounds, our DFT code and VASP differed by 0.01 eV per atom on average in the coupling's effect on the formation energy.", "The hull is built from a list of measured and predicted phases of these elements, in the same method. Most of those were relaxed by a learned potential and then loosely by DFT, which in a few left the potential's cell as it was.", "Without spin–orbit coupling, which lowers free atoms of Tl, Pb, Bi and Po, the cohesive energy is too high.", "A label such as Rb1 counts that element's sites, in the structure's order.", "The formation energy is relative to bcc Rb, hcp Tl and trigonal Te.", "Our list of phases has no other structure of this formula, so none was compared.", "Its two gaps alone don't show whether spin–orbit coupling has inverted the bands.", "With spin–orbit coupling a gap in r²SCAN+rVV10 is usually too narrow, unless the bands are inverted, so it needn't be nearer the real one than the gap without."], "caution": "Some of these results are doubtful; see the notes after them.", "values": {"formation_energy_eV_per_atom": -0.761, "energy_above_hull_meV_per_atom": 93, "cohesive_energy_eV_per_atom": 2.62, "band_gap_eV": 0.23, "gap_is_direct": false, "least_direct_gap_eV": 0.42, "density_g_per_cm3": 4.44, "volume_Å3_per_atom": 45.45, "magnetic_order": "none", "formation_energy_with_spin_orbit_eV_per_atom": -0.75, "band_gap_with_spin_orbit_eV": 0.09, "least_direct_gap_with_spin_orbit_eV": 0.28, "dimensions_of_bonding": 3, "is_polar": false, "nearest_neighbours_Å": {"Te–Te": 2.79, "Tl–Te": 3.23, "Rb–Te": 3.7}, "neighbours": {"Rb1": "8 Te at 3.86 Å", "Rb2": "6 Te (4 at 3.70 and 2 at 3.71 Å)", "Tl": "4 Te at 3.23 Å [TlTe₄ square, angles 81 to 99°]", "Te": "1 Te at 2.79 Å, 1 Tl at 3.23 Å (Te–Te–Tl 131°) and 5 Rb (2 at 3.70, 1 at 3.71 and 2 at 3.86 Å)"}, "lowest_mixture_of_other_formulas": [{"formula": "Rb2Te2", "space_group": "Pbam", "share_of_atoms": 0.55, "formation_energy_eV_per_atom": -1.033, "structure_is_from": "the Materials Project"}, {"formula": "Rb2Te3", "space_group": "Pnma", "share_of_atoms": 0.25, "formation_energy_eV_per_atom": -0.872, "structure_is_from": "the Materials Project"}, {"formula": "Tl5Te3", "space_group": "I4/mcm", "share_of_atoms": 0.2, "formation_energy_eV_per_atom": -0.338, "structure_is_from": "the Materials Project"}], "energy_above_that_mixture_meV_per_atom": 93}, "structure": {"cell": {"a": 5.273, "b": 6.995, "c": 19.716}, "sites": [["Rb", "2a", 0, 0, 0], ["Rb", "4j", 0.5, 0, 0.2986], ["Tl", "2c", 0.5, 0.5, 0], ["Te", "8l", 0, 0.3004, 0.3758]], "relaxed_in": "r²SCAN+rVV10", "before_relaxation": {"source": "a calculated one from the Alexandria database", "space_group": "Immm", "cell": {"a": 5.505, "b": 7.015, "c": 20.034}, "sites": [["Rb", "2a", 0, 0, 0], ["Rb", "4j", 0.5, 0, 0.2997], ["Tl", "2c", 0.5, 0.5, 0], ["Te", "8l", 0, 0.2988, 0.3755]]}}, "notes_on_the_results": {"notes": ["With a gap as narrow as this crystal's, r²SCAN+rVV10 can put the wrong valley lowest, as it does in Ge.", "No moments survive from a start with parallel spins.", "The band gap is indirect, from Γ to the zone-boundary point k = (0, 0.5, 0.5). The least direct gap lies at the zone-boundary point k = (0, 0.5, 0.5). Here k is in the reciprocal axes of the conventional cell.", "In r²SCAN+rVV10, a gap as narrow as this crystal's is often half the real one, or less."], "on_the_method": {"known_error": "On compounds with a large volume per atom in our tests, it missed measured formation enthalpies by 0.06 eV per atom and volumes by 1.7% on average. Its competing phases and elements may have used any of our builds. Put on one zero, their energies agreed within 0.13 meV per atom in nine of ten, but about one magnetic run in fifty ended in another state."}}, "run_times": {"relaxation_and_ground_state": ["The learned potential PET-MAD, first guess at the structure, which DFT may not use (8 atoms): 13 s on 4 vCPUs (AMD EPYC).", "Our DFT code, r²SCAN+rVV10 single point, 4 runs (8 atoms, 36 k-points): from 9 s (light settings) to 24 s (spin-polarised) on 4 vCPUs (Intel Xeon), summing to 65 s.", "Our DFT code, r²SCAN+rVV10 relaxation, 2 runs (8 atoms): 7 s (144 k-points, 5 steps) and 19 s (48 k-points, 6 steps) on 16 vCPUs.", "Our DFT code, r²SCAN+rVV10 single point with band energies (8 atoms, 72 k-points, bands at 79 k-points): 10 s on 16 vCPUs (Intel Xeon).", "Our DFT code, r²SCAN+rVV10 single point with band energies (8 atoms, 72 k-points, bands at 16 k-points): 22 s on 4 vCPUs (Intel Xeon).", "Our DFT code, r²SCAN+rVV10+SOC single point with band energies, 2 runs (8 atoms, 36 k-points): 16 s (bands at 11 k-points) and 23 s (with a search for the band edges over many further k-points) on 16 vCPUs (Intel Xeon).", "Together these used 27 vCPU-minutes."]}}